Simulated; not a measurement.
{"series": "recombinative desorption, as the site changes (reaction: CH₃* + H* → CH₄(g); crystal: Si; face: (110); cover of the other sites: H)", "what_changes": "the site", "about": "These values are gathered from the members' own records, and the series may have further members that aren't given here. A pair of members is compared in the methods that have both. The methods disagree on it if two put it in opposite orders, each by more than any stated margin, and it's otherwise too close to tell if one is within that margin. Signs are counted likewise. A percentage is null where the mean size is within the margin. Agreement between methods doesn't show that they're right.", "quantities": [{"quantity": "the barrier from the lowest earlier minimum on the surface to the saddle, in eV", "methods_and_checks": ["Plane-wave PAW DFT on slabs in the DFT code, with no zero-point terms. A learned potential proposed the structures, r²SCAN+rVV10 converged them, and any other method is a single point on those. This sort of step missed our check against measurements. Against 6 measured barriers to the desorption of H₂ from Si, Ge and diamond, and of HCl and HBr from Ge, with zero-point terms added and the lowest of our mechanisms for each, r²SCAN+rVV10 was off by 0.33 eV on average (15% of their mean size), and too high in 4. On the same structures the error was 0.34 eV (15%) in HSE06-D3(BJ), 0.43 eV (19%) in rev-vdW-DF2, 0.49 eV (21%) in RPBE. Of 8 differences over 0.3 eV between those cases, r²SCAN+rVV10 had the right sign in 8, and was off by 0.63 eV (39%) on average. Most of the references rest on desorption peaks with an assumed prefactor, and are uncertain by about 15%. The largest misses, on diamond, are each for one mechanism. RPBE has no dispersion term, so can put a state that dispersion binds, as it does a large adsorbed molecule, far too high. The methods' agreement is therefore also counted without it. A value “on a cluster” is a hybrid's on the slab, corrected to the named method on a cluster that is cut from it, and so isn't independent of that hybrid's."], "members": [{"member": "at two bonded surface atoms (Si–CH₃ and Si–H)", "r²SCAN+rVV10": 2.98, "CCSD(T) on a cluster": 3.26, "HSE06-D3(BJ)": 3.0, "rev-vdW-DF2": 2.84, "RPBE": 2.87, "ωB97M-V on a cluster": 3.26}, {"member": "at two top atoms that face each other across a trough (Si–CH₃ and Si–H)", "r²SCAN+rVV10": 2.96, "CCSD(T) on a cluster": 3.31, "HSE06-D3(BJ)": 2.97, "rev-vdW-DF2": 2.77, "RPBE": 2.8, "ωB97M-V on a cluster": 3.26}], "agreement": {"margin": 0.03, "all methods but CCSD(T) on a cluster and RPBE and ωB97M-V on a cluster": {"on_each_member's_sign": {"agree": 2, "disagree": 0}, "on_each_pair's_order": {"agree": 0, "disagree": 0, "too_close_to_tell": 1}}, "all methods": {"on_each_member's_sign": {"agree": 2, "disagree": 0}, "on_each_pair's_order": {"agree": 0, "disagree": 1}}, "HSE06-D3(BJ) against r²SCAN+rVV10": {"on_each_member's_sign": {"agree": 2, "disagree": 0}, "on_each_pair's_order": {"agree": 0, "disagree": 0, "too_close_to_tell": 1}, "mean_difference": 0.015, "mean_absolute_difference_as_percent_of_the_mean_size": 0.5, "mean_absolute_difference_in_changes_between_members_as_percent_of_their_mean_size": null}, "rev-vdW-DF2 against r²SCAN+rVV10": {"on_each_member's_sign": {"agree": 2, "disagree": 0}, "on_each_pair's_order": {"agree": 0, "disagree": 0, "too_close_to_tell": 1}, "mean_difference": -0.165, "mean_absolute_difference_as_percent_of_the_mean_size": 5.6, "mean_absolute_difference_in_changes_between_members_as_percent_of_their_mean_size": null}, "CCSD(T) on a cluster against r²SCAN+rVV10": {"on_each_member's_sign": {"agree": 2, "disagree": 0}, "on_each_pair's_order": {"agree": 0, "disagree": 0, "too_close_to_tell": 1}, "mean_difference": 0.315, "mean_absolute_difference_as_percent_of_the_mean_size": 10.6, "mean_absolute_difference_in_changes_between_members_as_percent_of_their_mean_size": null}, "RPBE against r²SCAN+rVV10": {"on_each_member's_sign": {"agree": 2, "disagree": 0}, "on_each_pair's_order": {"agree": 0, "disagree": 0, "too_close_to_tell": 1}, "mean_difference": -0.135, "mean_absolute_difference_as_percent_of_the_mean_size": 4.5, "mean_absolute_difference_in_changes_between_members_as_percent_of_their_mean_size": null}, "ωB97M-V on a cluster against r²SCAN+rVV10": {"on_each_member's_sign": {"agree": 2, "disagree": 0}, "on_each_pair's_order": {"agree": 0, "disagree": 0, "too_close_to_tell": 1}, "mean_difference": 0.29, "mean_absolute_difference_as_percent_of_the_mean_size": 9.8, "mean_absolute_difference_in_changes_between_members_as_percent_of_their_mean_size": null}}}, {"quantity": "the largest rise on the whole way from the reactants to the products, any desorption included, in eV", "methods_and_checks": ["Plane-wave PAW DFT on slabs in the DFT code, with no zero-point terms. A learned potential proposed the structures, r²SCAN+rVV10 converged them, and any other method is a single point on those. This sort of step missed our check against measurements. Against 6 measured barriers to the desorption of H₂ from Si, Ge and diamond, and of HCl and HBr from Ge, with zero-point terms added and the lowest of our mechanisms for each, r²SCAN+rVV10 was off by 0.33 eV on average (15% of their mean size), and too high in 4. On the same structures the error was 0.34 eV (15%) in HSE06-D3(BJ), 0.43 eV (19%) in rev-vdW-DF2, 0.49 eV (21%) in RPBE. Of 8 differences over 0.3 eV between those cases, r²SCAN+rVV10 had the right sign in 8, and was off by 0.63 eV (39%) on average. Most of the references rest on desorption peaks with an assumed prefactor, and are uncertain by about 15%. The largest misses, on diamond, are each for one mechanism. RPBE has no dispersion term, so can put a state that dispersion binds, as it does a large adsorbed molecule, far too high. The methods' agreement is therefore also counted without it. A value “on a cluster” is a hybrid's on the slab, corrected to the named method on a cluster that is cut from it, and so isn't independent of that hybrid's."], "members": [{"member": "at two bonded surface atoms (Si–CH₃ and Si–H)", "r²SCAN+rVV10": 2.98, "CCSD(T) on a cluster": 3.26, "HSE06-D3(BJ)": 3.0, "rev-vdW-DF2": 2.84, "RPBE": 2.87, "ωB97M-V on a cluster": 3.26}, {"member": "at two top atoms that face each other across a trough (Si–CH₃ and Si–H)", "r²SCAN+rVV10": 2.96, "CCSD(T) on a cluster": 3.31, "HSE06-D3(BJ)": 2.97, "rev-vdW-DF2": 2.77, "RPBE": 2.8, "ωB97M-V on a cluster": 3.26}], "agreement": {"margin": 0.03, "all methods but CCSD(T) on a cluster and RPBE and ωB97M-V on a cluster": {"on_each_member's_sign": {"agree": 2, "disagree": 0}, "on_each_pair's_order": {"agree": 0, "disagree": 0, "too_close_to_tell": 1}}, "all methods": {"on_each_member's_sign": {"agree": 2, "disagree": 0}, "on_each_pair's_order": {"agree": 0, "disagree": 1}}, "HSE06-D3(BJ) against r²SCAN+rVV10": {"on_each_member's_sign": {"agree": 2, "disagree": 0}, "on_each_pair's_order": {"agree": 0, "disagree": 0, "too_close_to_tell": 1}, "mean_difference": 0.015, "mean_absolute_difference_as_percent_of_the_mean_size": 0.5, "mean_absolute_difference_in_changes_between_members_as_percent_of_their_mean_size": null}, "rev-vdW-DF2 against r²SCAN+rVV10": {"on_each_member's_sign": {"agree": 2, "disagree": 0}, "on_each_pair's_order": {"agree": 0, "disagree": 0, "too_close_to_tell": 1}, "mean_difference": -0.165, "mean_absolute_difference_as_percent_of_the_mean_size": 5.6, "mean_absolute_difference_in_changes_between_members_as_percent_of_their_mean_size": null}, "CCSD(T) on a cluster against r²SCAN+rVV10": {"on_each_member's_sign": {"agree": 2, "disagree": 0}, "on_each_pair's_order": {"agree": 0, "disagree": 0, "too_close_to_tell": 1}, "mean_difference": 0.315, "mean_absolute_difference_as_percent_of_the_mean_size": 10.6, "mean_absolute_difference_in_changes_between_members_as_percent_of_their_mean_size": null}, "RPBE against r²SCAN+rVV10": {"on_each_member's_sign": {"agree": 2, "disagree": 0}, "on_each_pair's_order": {"agree": 0, "disagree": 0, "too_close_to_tell": 1}, "mean_difference": -0.135, "mean_absolute_difference_as_percent_of_the_mean_size": 4.5, "mean_absolute_difference_in_changes_between_members_as_percent_of_their_mean_size": null}, "ωB97M-V on a cluster against r²SCAN+rVV10": {"on_each_member's_sign": {"agree": 2, "disagree": 0}, "on_each_pair's_order": {"agree": 0, "disagree": 0, "too_close_to_tell": 1}, "mean_difference": 0.29, "mean_absolute_difference_as_percent_of_the_mean_size": 9.8, "mean_absolute_difference_in_changes_between_members_as_percent_of_their_mean_size": null}}}, {"quantity": "the reaction energy, in eV", "methods_and_checks": ["Plane-wave PAW DFT on slabs in the DFT code, with no zero-point terms. A learned potential proposed the structures, r²SCAN+rVV10 converged them, and any other method is a single point on those. This sort of step missed our check against measurements. Against 6 measured barriers to the desorption of H₂ from Si, Ge and diamond, and of HCl and HBr from Ge, with zero-point terms added and the lowest of our mechanisms for each, r²SCAN+rVV10 was off by 0.33 eV on average (15% of their mean size), and too high in 4. On the same structures the error was 0.34 eV (15%) in HSE06-D3(BJ), 0.43 eV (19%) in rev-vdW-DF2, 0.49 eV (21%) in RPBE. Of 8 differences over 0.3 eV between those cases, r²SCAN+rVV10 had the right sign in 8, and was off by 0.63 eV (39%) on average. Most of the references rest on desorption peaks with an assumed prefactor, and are uncertain by about 15%. The largest misses, on diamond, are each for one mechanism. RPBE has no dispersion term, so can put a state that dispersion binds, as it does a large adsorbed molecule, far too high. The methods' agreement is therefore also counted without it. A value “on a cluster” is a hybrid's on the slab, corrected to the named method on a cluster that is cut from it, and so isn't independent of that hybrid's."], "members": [{"member": "at two bonded surface atoms (Si–CH₃ and Si–H)", "r²SCAN+rVV10": 1.96, "CCSD(T) on a cluster": 1.95, "HSE06-D3(BJ)": 1.93, "rev-vdW-DF2": 1.73, "RPBE": 1.31, "ωB97M-V on a cluster": 2.0}, {"member": "at two top atoms that face each other across a trough (Si–CH₃ and Si–H)", "r²SCAN+rVV10": 1.96, "HSE06-D3(BJ)": 2.0, "rev-vdW-DF2": 1.95, "RPBE": 1.48}], "agreement": {"margin": 0.03, "all methods but CCSD(T) on a cluster and RPBE and ωB97M-V on a cluster": {"on_each_member's_sign": {"agree": 2, "disagree": 0}, "on_each_pair's_order": {"agree": 0, "disagree": 0, "too_close_to_tell": 1}}, "all methods": {"on_each_member's_sign": {"agree": 2, "disagree": 0}, "on_each_pair's_order": {"agree": 0, "disagree": 0, "too_close_to_tell": 1}}, "HSE06-D3(BJ) against r²SCAN+rVV10": {"on_each_member's_sign": {"agree": 2, "disagree": 0}, "on_each_pair's_order": {"agree": 0, "disagree": 0, "too_close_to_tell": 1}, "mean_difference": 0.005, "mean_absolute_difference_as_percent_of_the_mean_size": 1.8, "mean_absolute_difference_in_changes_between_members_as_percent_of_their_mean_size": null}, "rev-vdW-DF2 against r²SCAN+rVV10": {"on_each_member's_sign": {"agree": 2, "disagree": 0}, "on_each_pair's_order": {"agree": 0, "disagree": 0, "too_close_to_tell": 1}, "mean_difference": -0.12, "mean_absolute_difference_as_percent_of_the_mean_size": 6.1, "mean_absolute_difference_in_changes_between_members_as_percent_of_their_mean_size": null}, "RPBE against r²SCAN+rVV10": {"on_each_member's_sign": {"agree": 2, "disagree": 0}, "on_each_pair's_order": {"agree": 0, "disagree": 0, "too_close_to_tell": 1}, "mean_difference": -0.565, "mean_absolute_difference_as_percent_of_the_mean_size": 28.8, "mean_absolute_difference_in_changes_between_members_as_percent_of_their_mean_size": null}}}]}